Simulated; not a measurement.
{"formula": "CaTe2F10", "space_group": "C2/c", "property": "effective masses", "method": {"name": "r²SCAN+rVV10 without spin–orbit coupling or phonons, as the bare bands' conductivity masses, averaged over each edge's carriers at 300 K", "program": "The DFT code and BoltzTraP2 26.3.1", "known_error": "We have no test on bands as narrow as its holes', whose masses depend strongly on the functional, and whose real carriers often hop as small polarons, while in our tests the electrons' masses of 12 semiconductors were 8% off HSE06's."}, "notes": ["The layers lie in the bc plane.", "A carrier's mass is the harmonic mean over directions.", "The distance to the next band is the least at one k-point, among the states within 0.1 eV of the edge.", "Spin–orbit coupling on its heavy atoms can change the masses markedly.", "Coordinates of k are in the reciprocal axes of the conventional cell.", "The remaining notes are on the crystal's structure and ground state.", "The gap of a halide in r²SCAN+rVV10 is typically 25 to 35% too narrow, by our tests."], "caution": "The crystal's structure or ground state is in some doubt; see the notes after the results.", "values": {"electron_mass_mₑ": 1.6, "electron_masses_by_direction_mₑ": {"at 17° from the normal to the bc plane": 1.1, "along b": 1.5, "at 17° from c": 3.4}, "electron_mass_within_layers_mₑ": 2.0, "electron_density_of_states_mass_mₑ": 2.9, "effective_density_of_conduction_states_at_300_K_per_cm3": 1.3e+20, "conduction_bottom_at": "near k = (0.33, 0, −0.23)", "distance_to_the_next_conduction_band_eV": 0.07, "hole_mass_mₑ": 5.3, "hole_masses_by_direction_mₑ": {"at 26° from [101]": 3.6, "along b": 5.3, "at 6° from [10−1]": 9.6}, "hole_mass_within_layers_mₑ": 5.5, "hole_density_of_states_mass_mₑ": 6.1, "effective_density_of_valence_states_at_300_K_per_cm3": 3.8e+20, "valence_top_at": "near k = (0, 0.4, 0)", "distance_to_the_next_valence_band_eV": 0.0}, "structure": {"cell": {"a": 17.511, "b": 4.269, "c": 10.123, "beta": 111.02}, "sites": [["Ca", "4e", 0, 0.1287, 0.25], ["Te", "8f", 0.1538, 0.4985, 0.549], ["F", "8f", 0.0612, 0.227, 0.511], ["F", "8f", 0.0658, 0.3386, 0.8614], ["F", "8f", 0.0939, 0.3029, 0.1593], ["F", "8f", 0.1733, 0.167, 0.429], ["F", "8f", 0.1978, 0.2177, 0.706]], "relaxed_in": "r²SCAN+rVV10", "starting_structure": "a calculated one from the Open Quantum Materials Database"}, "ground_state": {"method": "r²SCAN+rVV10", "program": "dft", "energy_above_hull_meV_per_atom": 9, "magnetic_order": "none"}, "notes_on_the_results": {"notes": ["The remaining notes are on the crystal's structure and ground state.", "The crystal's relaxation moved far from the starting structure."]}, "run_times": {"this_property": ["r²SCAN+rVV10 single point with band energies, 7 runs (26 atoms, 36 k-points): from 7 s (bands at 2 k-points) to 26 s (bands at 320 k-points) on 16 vCPUs (AMD EPYC), summing to 2.1 min.", "BoltzTraP2, band interpolation and Boltzmann transport (26 atoms, 8 bands, 561 irreducible k-points): 27 s on 4 vCPUs (AMD EPYC).", "Together these used 35 vCPU-minutes."]}}